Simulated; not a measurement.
{"formula": "Mg5Cu", "space_group": "C2/m", "property": "Bader charges", "method": {"name": "r²SCAN, with Bader's analysis of the density", "program": "our DFT code", "known_error": "In our tests on over 100 crystals, our DFT code's and VASP's mean charges of an element differed by 0.01 e in the median, and by about 0.3 e at most, in perchlorates, where our DFT code's match a calculation with all the electrons."}, "notes": ["Sites are numbered by element in the order of the structure's list, and are given only where an element's atoms differ by 0.05 e or more.", "A Bader charge is not an oxidation state: in a salt it's usually smaller, and in an alloy it also counts how the atoms share the space.", "Our own script averages the atoms' charges, and gives any maximum of the density on a bond between two like atoms of a non-metal or metalloid to those atoms.", "Electrons between the atoms, as in an electride, count as an atom's unless the density has a maximum there."], "caution": "The crystal's structure or ground state is in some doubt; see the notes after the results.", "structure": {"cell": {"a": 10.769, "b": 3.238, "c": 7.354, "beta": 110.71}, "sites": [["Mg", "2a", 0, 0, 0], ["Mg", "4i", 0.3324, 0, 0.2001], ["Mg", "4i", 0.3586, 0, 0.641], ["Cu", "2c", 0, 0, 0.5]], "relaxed_in": "r²SCAN", "starting_structure": "a calculated one from the Alexandria database"}, "values": {"mean_charges_e": {"Mg": 0.7, "Cu": -3.52}, "charges_of_unlike_sites_e": {"Mg1": -0.35, "Mg2": 0.97, "Mg3": 0.97}, "mean_basin_volumes_Å3": {"Mg": 15.0, "Cu": 44.7}}, "ground_state": {"method": "r²SCAN", "program": "our DFT code", "energy_above_hull_meV_per_atom": 52, "magnetic_order": "none"}, "notes_on_the_results": {"notes": ["The remaining notes are on the crystal's structure and ground state.", "Another structure of this formula, one from Alexandria in space group P4/mmm, lies 13 meV per atom below the crystal."]}, "run_times": {"this_property": ["Our DFT code, r²SCAN single point with Bader charges (6 atoms, 800 k-points): 54 s on 4 vCPUs (Intel Xeon)."]}}